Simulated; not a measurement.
{"material": "TaNi₃ on diamond(111)", "family": "contacts to diamond", "design": {"semiconductor": "diamond", "face": "(111)", "contact": "TaNi3", "termination": null}, "name": "TaNi₃ on diamond(111)", "semiconductor": "diamond", "semiconductor_face": "(111)", "contact": "TaNi3", "contact_structure": "relaxed from COD 1522612", "contact_space_group": "I4/mmm", "spin": "none, so any magnetic order is left out", "terminating_element": null, "segregated_element": null, "method": "Periodic cells of alternating semiconductor and contact, each with two interfaces and its own orientation of the contact, which takes the strain. The learned potential PET-MAD chose each cell's endings and arrangement. Our DFT code then relaxed all but the semiconductor's middle in r²SCAN (PAW, 480 eV). A barrier joins r²SCAN's Fermi level to the bulk's HSE06 band edges through the electrostatic potential in that middle, with spin–orbit coupling in the valence edge. It and the interface energy are means of the cell's two interfaces. The interface energy is against the bulk semiconductor and the strained contact, whose strain energy is the learned potential's, at the chemical potentials given, which are in the middle of any range that is left free, and against the pure element for any added atoms. That with no reservoir has each cell at the potentials that favour it least, of those that the two crystals allow. A relaxation has settled once its forces are under 0.12 eV/Å and the next step promises under 0.03 eV, or once they are under 0.35 eV/Å and two steps have gained under 0.03 eV.", "check_against_measurements": {"summary": "This method failed its comparison with measurements on such contacts. Against published hole barriers of 38 contacts on bare or terminated diamond, it was 0.62 eV off (root mean square), and 0.31 eV too high on average. The difference between two contacts or terminations was 0.66 eV off, which ties with the 0.67 eV of predicting none. Compounds and interface energies are unchecked. That comparison came before terminated faces were made to keep their order, and a rerun of most of those cases was no better. The calculated gap is 5.30 eV, against a measured 5.47 (as quoted by Baumann and Nemanich, Journal of Applied Physics 83, 2072, 1998). So these values are this method's, and aren't known to be a real contact's.", "properties": {}}, "notes": ["every interface is clean and at 0 K; the search lets the outer 3 to 4 Å of each crystal mix, which for a reactive metal can take up most or all of the contact, as that may be only 11 Å thick", "the search is short and can miss the lowest arrangement, and the barriers have no image lowering or band bending", "the k-mesh is shifted to leave out the zone's centre, so states at a band's very edge aren't sampled; a negative barrier means that the Fermi level lies in the band, and its size is rough", "VASP supplied the band edges' small steps from the k-mesh to the true extrema, and the spin–orbit shift"], "electron_barrier_eV": 4.5, "hole_barrier_eV": 0.8, "hse06_band_gap_eV": 5.3, "interface_energy_J_per_m2": 3.48, "interface_energy_with_no_reservoir_J_per_m2": 3.48, "values_are": "means over the cells", "cells_without_a_result": 0, "barrier_standard_error_eV": 0.1, "barrier_standard_error_is": "from the 0.14 eV by which such a contact's cells usually scatter", "chemical_potentials_against_the_elements_eV": {"C": 0.0, "Ta": -0.68, "Ni": -0.23}, "cells": [{"contact_face": "(112)", "contact_strains_percent": [-1.1, -3.0], "area_angstrom2": 22.0, "formula": "C80Ni21Ta7", "electron_barrier_eV": 4.49, "hole_barrier_eV": 0.8, "interface_energy_J_per_m2": 3.46, "rough_electron_barriers_at_the_semiconductors_upper_and_lower_faces_from_the_field_in_its_middle_eV": [4.56, 4.43], "k_mesh": [6, 6, 1], "largest_force_eV_per_angstrom": 0.264, "relaxation_settled": true, "thickest_mixed_layer_angstrom": 0.0, "contact_atoms": 28, "contact_atoms_over_3.6_angstrom_from_the_semiconductors": 20, "structure_from_the_learned_potential": {"lattice_angstrom": [[0.0, 4.361, 0.0], [-5.035, 0.0, 0.0], [1.26, 0.913, 35.855]], "species": ["Ni", "Ni", "Ni", "Ta", "Ta", "Ni", "Ni", "Ni", "C", "C", "C", "C", "C", "C", "C", "C", "C", "C", "C", "C", "C", "C", "C", "C", "C", "C", "C", "C", "C", "C", "C", "C", "C", "C", "C", "C", "C", "C", "C", "C", "C", "C", "C", "C", "C", "C", "C", "C", "C", "C", "C", "C", "C", "C", "C", "C", "C", "C", "C", "C", "C", "C", "C", "C", "C", "C", "C", "C", "C", "C", "C", "C", "C", "C", "C", "C", "C", "C", "C", "C", "C", "C", "C", "C", "C", "C", "C", "C", "Ni", "Ni", "Ni", "Ta", "Ta", "Ni", "Ni", "Ni", "Ni", "Ni", "Ta", "Ni", "Ni", "Ni", "Ta", "Ni", "Ni", "Ni", "Ta", "Ni"], "cartesian_positions_angstrom": [[-1.265, 3.626, -14.725], [-2.529, 1.416, -14.717], [-0.002, 1.416, -14.715], [-3.783, 3.584, -14.632], [-1.266, 2.23, -12.613], [-3.78, 2.112, -12.556], [-0.024, 0.038, -12.535], [-2.501, 0.039, -12.534], [-3.779, 2.182, -10.543], [-2.52, 4.347, -10.533], [0.005, 4.355, -10.534], [-1.255, 2.158, -10.47], [-3.772, 0.726, -10.059], [-2.517, 2.896, -10.036], [-5.033, 2.904, -10.037], [-1.259, 0.699, -10.03], [-3.777, 0.718, -8.471], [-2.528, 2.902, -8.462], [-5.032, 2.909, -8.466], [-1.264, 0.715, -8.468], [-5.038, 1.45, -7.97], [-2.523, 1.445, -7.963], [-3.78, 3.629, -7.955], [-1.262, 3.627, -7.961], [-3.787, 3.641, -6.414], [-2.526, 1.449, -6.418], [-1.265, 3.632, -6.417], [-0.006, 1.457, -6.42], [-5.045, 4.363, -5.906], [-2.525, 4.357, -5.897], [-3.78, 2.186, -5.906], [-1.27, 2.179, -5.907], [-0.007, 0.001, -4.371], [-2.523, 4.358, -4.355], [-3.784, 2.175, -4.365], [-1.266, 2.184, -4.37], [-3.786, 0.722, -3.85], [-0.007, 2.909, -3.854], [-1.261, 0.731, -3.854], [-2.526, 2.9, -3.851], [-3.777, 0.727, -2.313], [0.0, 2.907, -2.313], [-1.259, 0.727, -2.313], [-2.518, 2.907, -2.313], [-2.518, 1.454, -1.799], [-3.777, 3.634, -1.799], [0.0, 1.454, -1.799], [-1.259, 3.634, -1.799], [-2.518, 1.454, -0.257], [-3.777, 3.634, -0.257], [0.0, 1.454, -0.257], [-1.259, 3.634, -0.257], [-1.259, 2.18, 0.257], [-2.518, 4.361, 0.257], [-3.777, 2.18, 0.257], [0.0, 4.361, 0.257], [-1.259, 2.18, 1.799], [-2.518, 4.361, 1.799], [-3.777, 2.18, 1.799], [0.0, 4.361, 1.799], [0.0, 2.907, 2.313], [-1.259, 0.727, 2.313], [-2.518, 2.907, 2.313], [-3.777, 0.727, 2.313], [0.0, 2.907, 3.85], [-1.26, 0.719, 3.852], [-2.518, 2.903, 3.853], [-3.778, 0.729, 3.854], [-2.514, 1.449, 4.364], [-0.005, 1.454, 4.367], [-1.258, 3.628, 4.367], [-3.778, 3.635, 4.362], [-2.52, 1.453, 5.904], [-5.028, 1.459, 5.913], [-1.259, 3.634, 5.911], [-3.774, 3.635, 5.906], [-1.265, 2.176, 6.415], [-3.766, 2.183, 6.417], [-5.034, 0.005, 6.411], [-2.518, 4.362, 6.422], [-5.03, 0.008, 7.976], [-3.77, 2.18, 7.983], [-1.258, 2.178, 7.988], [-2.52, -0.003, 8.01], [0.005, 2.912, 8.419], [-3.777, 0.732, 8.479], [-1.256, 0.724, 8.474], [-2.516, 2.899, 8.485], [-3.8, 0.683, 10.484], [-1.241, 0.683, 10.482], [-2.521, 2.97, 10.499], [-0.004, 2.852, 10.566], [-2.521, 1.498, 12.585], [-1.267, 3.668, 12.667], [-3.776, 3.666, 12.669], [-0.004, 1.452, 12.671], [-2.521, 0.064, 14.769], [-3.768, 2.235, 14.768], [-0.004, 0.052, 14.8], [-1.275, 2.234, 14.768], [-0.004, 2.998, 16.901], [-1.261, 0.819, 16.903], [-2.522, 2.997, 16.903], [-3.784, 0.818, 16.904], [-2.522, 1.571, 19.035], [-3.769, 3.764, 19.037], [-0.004, 1.583, 19.006], [-1.277, 3.763, 19.038]]}, "structure_relaxed_in_r2scan": {"lattice_angstrom": [[0.0, 4.361, 0.0], [-5.035, 0.0, 0.0], [1.256, 0.83, 35.88]], "species": ["Ni", "Ni", "Ni", "Ta", "Ta", "Ni", "Ni", "Ni", "C", "C", "C", "C", "C", "C", "C", "C", "C", "C", "C", "C", "C", "C", "C", "C", "C", "C", "C", "C", "C", "C", "C", "C", "C", "C", "C", "C", "C", "C", "C", "C", "C", "C", "C", "C", "C", "C", "C", "C", "C", "C", "C", "C", "C", "C", "C", "C", "C", "C", "C", "C", "C", "C", "C", "C", "C", "C", "C", "C", "C", "C", "C", "C", "C", "C", "C", "C", "C", "C", "C", "C", "C", "C", "C", "C", "C", "C", "C", "C", "Ni", "Ni", "Ni", "Ta", "Ta", "Ni", "Ni", "Ni", "Ni", "Ni", "Ta", "Ni", "Ni", "Ni", "Ta", "Ni", "Ni", "Ni", "Ta", "Ni"], "cartesian_positions_angstrom": [[-1.257, 3.684, -14.726], [-2.511, 1.473, -14.716], [-0.003, 1.473, -14.716], [-3.775, 3.645, -14.689], [-1.257, 2.281, -12.613], [-3.775, 2.163, -12.567], [-0.004, 0.078, -12.548], [-2.51, 0.078, -12.548], [-3.773, 2.177, -10.546], [-2.508, 4.36, -10.539], [-0.003, 4.356, -10.539], [-1.256, 2.173, -10.48], [-3.775, 0.719, -10.069], [-2.521, 2.909, -10.054], [-5.026, 2.906, -10.053], [-1.255, 0.725, -10.036], [-3.786, 0.732, -8.484], [-2.528, 2.912, -8.473], [-5.042, 2.913, -8.472], [-1.27, 0.725, -8.474], [-5.046, 1.455, -7.973], [-2.528, 1.456, -7.97], [-3.785, 3.641, -7.976], [-1.268, 3.639, -7.967], [-3.784, 3.642, -6.428], [-2.521, 1.464, -6.422], [-1.266, 3.64, -6.419], [-0.002, 1.462, -6.425], [-5.04, 4.37, -5.912], [-2.527, 4.37, -5.914], [-3.781, 2.19, -5.911], [-1.26, 2.189, -5.908], [0.004, 0.004, -4.368], [-2.516, 4.363, -4.37], [-3.775, 2.185, -4.368], [-1.256, 2.18, -4.363], [-3.772, 0.732, -3.856], [0.002, 2.912, -3.855], [-1.257, 0.726, -3.854], [-2.516, 2.911, -3.855], [-3.777, 0.727, -2.313], [0.0, 2.907, -2.313], [-1.259, 0.727, -2.313], [-2.518, 2.907, -2.313], [-2.518, 1.454, -1.799], [-3.777, 3.634, -1.799], [0.0, 1.454, -1.799], [-1.259, 3.634, -1.799], [-2.518, 1.454, -0.257], [-3.777, 3.634, -0.257], [0.0, 1.454, -0.257], [-1.259, 3.634, -0.257], [-1.259, 2.18, 0.257], [-2.518, 4.361, 0.257], [-3.777, 2.18, 0.257], [0.0, 4.361, 0.257], [-1.259, 2.18, 1.799], [-2.518, 4.361, 1.799], [-3.777, 2.18, 1.799], [0.0, 4.361, 1.799], [0.0, 2.907, 2.313], [-1.259, 0.727, 2.313], [-2.518, 2.907, 2.313], [-3.777, 0.727, 2.313], [0.001, 2.905, 3.857], [-1.26, 0.727, 3.856], [-2.519, 2.904, 3.856], [-3.777, 0.722, 3.856], [-2.52, 1.45, 4.366], [0.001, 1.452, 4.365], [-1.26, 3.633, 4.364], [-3.775, 3.631, 4.37], [-2.515, 1.451, 5.915], [-5.035, 1.453, 5.913], [-1.259, 3.636, 5.913], [-3.772, 3.636, 5.92], [-1.261, 2.179, 6.417], [-3.772, 2.177, 6.417], [-5.035, 0.005, 6.418], [-2.514, 4.362, 6.432], [-5.038, -0.004, 7.978], [-3.772, 2.174, 7.998], [-1.264, 2.178, 7.998], [-2.516, -0.0, 8.017], [0.001, 2.91, 8.425], [-3.783, 0.722, 8.482], [-1.253, 0.726, 8.483], [-2.519, 2.902, 8.491], [-3.783, 0.646, 10.492], [-1.253, 0.647, 10.492], [-2.518, 2.922, 10.511], [-0.001, 2.806, 10.557], [-2.519, 1.442, 12.634], [-1.255, 3.614, 12.66], [-3.782, 3.614, 12.66], [-0.001, 1.403, 12.67], [-2.519, 0.016, 14.785], [-3.768, 2.191, 14.781], [-0.001, 0.008, 14.787], [-1.269, 2.191, 14.781], [-0.001, 2.96, 16.912], [-1.254, 0.779, 16.912], [-2.519, 2.96, 16.912], [-3.783, 0.779, 16.912], [-2.519, 1.542, 19.039], [-3.768, 3.728, 19.043], [-0.001, 1.55, 19.036], [-1.269, 3.728, 19.043]]}}, {"contact_face": "(112)", "contact_strains_percent": [-1.1, -3.0], "area_angstrom2": 22.0, "formula": "C80Ni21Ta7", "electron_barrier_eV": 4.5, "hole_barrier_eV": 0.8, "interface_energy_J_per_m2": 3.49, "rough_electron_barriers_at_the_semiconductors_upper_and_lower_faces_from_the_field_in_its_middle_eV": [4.56, 4.43], "k_mesh": [6, 6, 1], "largest_force_eV_per_angstrom": 0.291, "relaxation_settled": true, "thickest_mixed_layer_angstrom": 0.0, "contact_atoms": 28, "contact_atoms_over_3.6_angstrom_from_the_semiconductors": 20, "structure_from_the_learned_potential": {"lattice_angstrom": [[0.0, 4.361, 0.0], [-5.035, 0.0, 0.0], [-1.252, 0.54, 35.847]], "species": ["Ni", "Ni", "Ni", "Ta", "Ta", "Ni", "Ni", "Ni", "C", "C", "C", "C", "C", "C", "C", "C", "C", "C", "C", "C", "C", "C", "C", "C", "C", "C", "C", "C", "C", "C", "C", "C", "C", "C", "C", "C", "C", "C", "C", "C", "C", "C", "C", "C", "C", "C", "C", "C", "C", "C", "C", "C", "C", "C", "C", "C", "C", "C", "C", "C", "C", "C", "C", "C", "C", "C", "C", "C", "C", "C", "C", "C", "C", "C", "C", "C", "C", "C", "C", "C", "C", "C", "C", "C", "C", "C", "C", "C", "Ni", "Ni", "Ni", "Ta", "Ta", "Ni", "Ni", "Ni", "Ni", "Ni", "Ni", "Ta", "Ni", "Ni", "Ni", "Ta", "Ni", "Ni", "Ni", "Ta"], "cartesian_positions_angstrom": [[-1.268, 0.718, -14.718], [-0.005, 2.93, -14.716], [-2.532, 2.932, -14.716], [-3.786, 0.76, -14.633], [-1.269, 2.119, -12.61], [-3.784, 2.238, -12.553], [-2.505, 4.31, -12.534], [-0.028, 4.31, -12.533], [-3.784, 2.183, -10.54], [-2.518, 4.364, -10.537], [-0.003, -0.001, -10.531], [-1.268, 2.184, -10.469], [-3.775, 0.725, -10.063], [-2.528, 2.914, -10.032], [-0.003, 2.908, -10.027], [-1.262, 0.722, -10.03], [-3.784, 0.73, -8.474], [-5.037, 2.917, -8.456], [-2.528, 2.918, -8.458], [-1.265, 0.724, -8.463], [-5.04, 1.456, -7.961], [-2.527, 1.457, -7.963], [-1.263, 3.638, -7.95], [-3.785, 3.643, -7.953], [-1.268, 3.626, -6.411], [-2.521, 1.448, -6.416], [-5.041, 1.454, -6.418], [-3.786, 3.637, -6.412], [-3.78, 2.18, -5.902], [-0.012, -0.002, -5.902], [-2.524, -0.005, -5.895], [-1.263, 2.177, -5.897], [-5.043, -0.003, -4.361], [-2.52, -0.006, -4.358], [-3.782, 2.179, -4.361], [-1.267, 2.172, -4.361], [-3.781, 0.723, -3.851], [-0.009, 2.902, -3.852], [-1.265, 0.723, -3.847], [-2.523, 2.902, -3.851], [-3.777, 0.727, -2.313], [0.0, 2.907, -2.313], [-1.259, 0.727, -2.313], [-2.518, 2.907, -2.313], [-2.518, 1.454, -1.799], [-3.777, 3.634, -1.799], [0.0, 1.454, -1.799], [-1.259, 3.634, -1.799], [-2.518, 1.454, -0.257], [-3.777, 3.634, -0.257], [0.0, 1.454, -0.257], [-1.259, 3.634, -0.257], [-1.259, 2.18, 0.257], [-2.518, 4.361, 0.257], [-3.777, 2.18, 0.257], [0.0, 4.361, 0.257], [-1.259, 2.18, 1.799], [-2.518, 4.361, 1.799], [-3.777, 2.18, 1.799], [0.0, 4.361, 1.799], [0.0, 2.907, 2.313], [-1.259, 0.727, 2.313], [-2.518, 2.907, 2.313], [-3.777, 0.727, 2.313], [0.004, 2.906, 3.848], [-1.261, 0.723, 3.853], [-2.519, 2.901, 3.855], [-3.77, 0.727, 3.848], [-2.518, 1.454, 4.366], [-1.257, 3.627, 4.366], [0.004, 1.449, 4.363], [-3.776, 3.635, 4.366], [0.004, 1.454, 5.912], [-2.517, 1.444, 5.906], [-3.778, 3.638, 5.914], [-1.255, 3.622, 5.915], [-1.26, 2.167, 6.413], [-3.772, 2.179, 6.414], [-0.004, 0.0, 6.429], [-2.513, -0.002, 6.409], [-1.25, 2.17, 7.974], [-3.774, 2.176, 7.981], [-2.512, 0.005, 7.968], [-5.038, -0.006, 8.018], [-2.509, 2.904, 8.409], [-1.263, 0.724, 8.478], [-3.768, 0.722, 8.469], [0.001, 2.898, 8.48], [-1.279, 0.771, 10.48], [-3.761, 0.772, 10.476], [-0.002, 2.845, 10.494], [-2.522, 2.958, 10.558], [-0.004, 4.311, 12.582], [-1.26, 2.142, 12.66], [-3.786, 2.142, 12.661], [-2.523, 4.356, 12.662], [-3.793, 3.572, 14.762], [-0.003, 1.383, 14.764], [-1.251, 3.573, 14.763], [-2.522, 1.392, 14.793], [-1.266, 0.625, 16.896], [-2.521, 2.807, 16.897], [-3.778, 0.626, 16.896], [-0.004, 2.805, 16.898], [-3.792, 2.039, 19.031], [-0.002, 4.231, 19.028], [-1.25, 2.04, 19.031], [-2.521, 4.219, 19.002]]}, "structure_relaxed_in_r2scan": {"lattice_angstrom": [[0.0, 4.361, 0.0], [-5.035, 0.0, 0.0], [-1.261, 0.55, 35.867]], "species": ["Ni", "Ni", "Ni", "Ta", "Ta", "Ni", "Ni", "Ni", "C", "C", "C", "C", "C", "C", "C", "C", "C", "C", "C", "C", "C", "C", "C", "C", "C", "C", "C", "C", "C", "C", "C", "C", "C", "C", "C", "C", "C", "C", "C", "C", "C", "C", "C", "C", "C", "C", "C", "C", "C", "C", "C", "C", "C", "C", "C", "C", "C", "C", "C", "C", "C", "C", "C", "C", "C", "C", "C", "C", "C", "C", "C", "C", "C", "C", "C", "C", "C", "C", "C", "C", "C", "C", "C", "C", "C", "C", "C", "C", "Ni", "Ni", "Ni", "Ta", "Ta", "Ni", "Ni", "Ni", "Ni", "Ni", "Ni", "Ta", "Ni", "Ni", "Ni", "Ta", "Ni", "Ni", "Ni", "Ta"], "cartesian_positions_angstrom": [[-1.262, 0.711, -14.724], [-0.01, 2.919, -14.713], [-2.515, 2.919, -14.714], [-3.78, 0.741, -14.672], [-1.263, 2.102, -12.603], [-3.78, 2.227, -12.565], [-2.513, 4.302, -12.547], [-0.011, 4.302, -12.547], [-3.774, 2.174, -10.542], [-2.513, 4.361, -10.532], [-0.001, 0.001, -10.536], [-1.257, 2.187, -10.474], [-3.776, 0.727, -10.077], [-2.519, 2.905, -10.044], [0.006, 2.906, -10.045], [-1.257, 0.73, -10.039], [-3.778, 0.716, -8.488], [-5.035, 2.905, -8.468], [-2.52, 2.908, -8.468], [-1.262, 0.725, -8.476], [-5.035, 1.446, -7.976], [-2.523, 1.45, -7.973], [-1.26, 3.638, -7.967], [-3.777, 3.626, -7.965], [-1.262, 3.635, -6.418], [-2.516, 1.452, -6.424], [-5.037, 1.452, -6.428], [-3.78, 3.633, -6.418], [-3.777, 2.176, -5.916], [-0.0, 0.0, -5.91], [-2.523, 0.0, -5.913], [-1.258, 2.18, -5.911], [-5.031, 0.001, -4.368], [-2.516, 0.004, -4.372], [-3.779, 2.182, -4.374], [-1.263, 2.182, -4.368], [-3.774, 0.73, -3.854], [-0.003, 2.908, -3.856], [-1.255, 0.728, -3.856], [-2.522, 2.911, -3.856], [-3.777, 0.727, -2.313], [0.0, 2.907, -2.313], [-1.259, 0.727, -2.313], [-2.518, 2.907, -2.313], [-2.518, 1.454, -1.799], [-3.777, 3.634, -1.799], [0.0, 1.454, -1.799], [-1.259, 3.634, -1.799], [-2.518, 1.454, -0.257], [-3.777, 3.634, -0.257], [0.0, 1.454, -0.257], [-1.259, 3.634, -0.257], [-1.259, 2.18, 0.257], [-2.518, 4.361, 0.257], [-3.777, 2.18, 0.257], [0.0, 4.361, 0.257], [-1.259, 2.18, 1.799], [-2.518, 4.361, 1.799], [-3.777, 2.18, 1.799], [0.0, 4.361, 1.799], [0.0, 2.907, 2.313], [-1.259, 0.727, 2.313], [-2.518, 2.907, 2.313], [-3.777, 0.727, 2.313], [-0.001, 2.902, 3.857], [-1.258, 0.728, 3.855], [-2.516, 2.909, 3.861], [-3.776, 0.73, 3.855], [-2.517, 1.453, 4.367], [-1.253, 3.637, 4.366], [0.0, 1.449, 4.364], [-3.781, 3.637, 4.366], [-0.001, 1.45, 5.911], [-2.519, 1.453, 5.91], [-3.779, 3.629, 5.915], [-1.258, 3.631, 5.91], [-1.258, 2.176, 6.414], [-3.78, 2.173, 6.415], [-0.002, -0.005, 6.432], [-2.516, 0.004, 6.41], [-1.259, 2.178, 7.989], [-3.78, 2.178, 7.989], [-2.522, -0.007, 7.977], [-5.036, -0.003, 8.02], [-2.52, 2.898, 8.42], [-1.264, 0.721, 8.476], [-3.776, 0.722, 8.48], [-0.001, 2.911, 8.486], [-1.272, 0.777, 10.491], [-3.773, 0.777, 10.492], [-0.005, 2.852, 10.508], [-2.523, 2.977, 10.548], [-0.006, 4.334, 12.615], [-1.271, 2.156, 12.656], [-3.776, 2.156, 12.656], [-2.524, 4.364, 12.668], [-3.793, 3.577, 14.77], [-0.006, 1.388, 14.78], [-1.255, 3.577, 14.77], [-2.524, 1.397, 14.782], [-1.27, 0.63, 16.904], [-2.524, 2.81, 16.904], [-3.777, 0.63, 16.904], [-0.006, 2.811, 16.904], [-3.792, 2.046, 19.038], [-0.006, 4.235, 19.028], [-1.255, 2.046, 19.038], [-2.523, 4.225, 19.027]]}}], "run_times": ["structure search with the learned potential PET-MAD, 5 runs (108 to 206 atoms): 402 to 1,404 s each on 16 vCPUs (AMD EPYC, Intel Xeon).", "r²SCAN relaxation in our DFT code, 2 runs (108 atoms): 208 to 272 s each on 16 vCPUs (AMD EPYC).", "r²SCAN single point in our DFT code (108 atoms): 276 s on 16 vCPUs (AMD EPYC).", "r²SCAN single point in our DFT code (108 atoms): 59 s on 16 vCPUs (AMD EPYC)."]}